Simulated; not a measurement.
{"formula": "TaFeRuGe", "space_group": "F-43m", "property": "relaxed structure and formation energy", "method": {"name": "r²SCAN", "program": "dft", "known_error": "On magnetic metals in our tests, it missed measured formation enthalpies by 0.08 eV per atom and volumes by 2% on average. Its competing phases and elements may have used any of our builds. Put on one zero, their energies agreed within 0.13 meV per atom in nine of ten, but about one magnetic run in fifty ended in another state."}, "notes": ["A learned potential took the relaxation's first steps, and DFT finished it. No distortion of lower symmetry was looked for, except any that an order of spins or orbitals brings, so the crystal may be unstable against one.", "The values with spin–orbit coupling rest on a further run, with no atom moved and the spins started along c. All the others leave it out.", "The hull is built from a list of measured and predicted phases of these elements, in the same method. Most of those were relaxed by a learned potential and then loosely by DFT, which in a few left the potential's cell as it was.", "In our tests the cohesive energies of 22 transition metals missed by 0.4 eV per atom on average, and a compound carries its elements' errors in proportion.", "The states at the Fermi level are averaged over about 0.1 eV.", "Our list of phases has no other structure of this formula, so none was compared.", "r²SCAN puts the magnetic metals Cr, Fe and Co too low in energy beside many of their compounds, so one that has been made can seem unstable, most of all where that element is among its competing phases. In our tests, the formation energies of CoSb, Co₂P, Zr₂Co, HfCo₂, FeGe, FeSi and Cr₃Si lay about 0.1 to 0.2 eV per atom above measured ones, but those of Pt's alloys with Cr or Fe (CrPt₃, FePt, FePt₃ and Fe₃Pt) lay about as far below.", "r²SCAN can give a metal moments that are too large, or that the real one lacks, and can choose the wrong order."], "caution": "Some of these results are doubtful; see the notes after them.", "structure": {"cell": {"a": 6.077}, "sites": [["Ta", "4a", 0, 0, 0], ["Fe", "4c", 0.25, 0.25, 0.25], ["Ru", "4d", 0.75, 0.75, 0.75], ["Ge", "4b", 0.5, 0.5, 0.5]], "relaxed_in": "r²SCAN", "before_relaxation": {"source": "a calculated one from the Open Quantum Materials Database", "space_group": "F-43m", "cell": {"a": 6.093}, "sites": [["Ta", "4a", 0, 0, 0], ["Fe", "4c", 0.25, 0.25, 0.25], ["Ru", "4d", 0.75, 0.75, 0.75], ["Ge", "4b", 0.5, 0.5, 0.5]]}}, "values": {"formation_energy_eV_per_atom": -0.245, "energy_above_hull_meV_per_atom": 102, "cohesive_energy_eV_per_atom": 5.94, "band_gap_eV": 0.0, "states_at_fermi_level_per_eV_per_atom": 0.3, "unenhanced_sommerfeld_coefficient_mJ_per_K2_per_mol_of_atoms": 0.7, "density_g_per_cm3": 12.15, "volume_Å3_per_atom": 14.02, "magnetic_order": "antiferromagnetic", "kind_of_order_is_decided_in_this_method": true, "net_moment_μB_per_formula_unit": 0.0, "formation_energy_with_spin_orbit_eV_per_atom": -0.247, "band_gap_with_spin_orbit_eV": 0.0, "states_at_fermi_level_with_spin_orbit_per_eV_per_atom": 0.3, "dimensions_of_bonding": 3, "is_polar": false, "nearest_neighbours_Å": {"Fe–Ge": 2.63, "Ta–Fe": 2.63, "Ta–Ru": 2.63}, "neighbours": {"Ta": "4 Fe at 2.63 Å, 4 Ru at 2.63 Å and 6 Ge at 3.04 Å", "Fe": "4 Ta at 2.63 Å, 4 Ge at 2.63 Å and 6 Ru at 3.04 Å", "Ru": "4 Ta at 2.63 Å, 4 Ge at 2.63 Å and 6 Fe at 3.04 Å", "Ge": "4 Fe at 2.63 Å, 4 Ru at 2.63 Å and 6 Ta at 3.04 Å"}, "lowest_mixture_of_other_formulas": [{"formula": "Ta2Ru3Ge2", "space_group": "R3m", "share_of_atoms": 0.583, "formation_energy_eV_per_atom": -0.469, "structure_is_from": "OQMD"}, {"formula": "Fe9Ge", "space_group": "C2/m", "share_of_atoms": 0.167, "formation_energy_eV_per_atom": -0.05, "structure_is_by_analogy": true}, {"formula": "TaFeGe", "space_group": "Pnma", "share_of_atoms": 0.15, "formation_energy_eV_per_atom": -0.275, "structure_is_from": "the Materials Project"}, {"formula": "Ta2Fe3Ge", "space_group": "P6_3/mmc", "share_of_atoms": 0.1, "formation_energy_eV_per_atom": -0.239, "structure_is_from": "Alexandria"}], "energy_above_that_mixture_meV_per_atom": 102}, "notes_on_the_results": {"notes": ["The formation energy is relative to bcc Ta, ferromagnetic bcc Fe, hcp Ru and diamond Ge.", "In its magnetic order, a distortion strains the crystal by up to 1.2%, which is averaged out in the structure that is given.", "Its electrons could fill whole bands, but these overlap the next by at least 0.79 eV."]}, "run_times": {"relaxation_and_ground_state": ["The learned potential PET-OMat, first guess at the structure, which DFT may not use (4 atoms): 9 s on 4 vCPUs (AMD EPYC).", "r²SCAN single point, 13 runs: from 6 s (4 atoms, 6×6×6 k-mesh, spin-polarised) to 64 s (8 atoms, 768 k-points, spin-polarised) on 4 vCPUs (Intel Xeon), summing to 6.0 min.", "r²SCAN single point (16 atoms, 256 k-points, spin-polarised, light settings): 23 s on 16 vCPUs (Intel Xeon).", "r²SCAN relaxation, 3 runs (4 atoms, 9×9×9 k-mesh, spin-polarised): from 13 s (4 steps) to 24 s (6 steps) on 4 vCPUs (Intel Xeon), summing to 53 s.", "r²SCAN relaxation, 5 runs (spin-polarised): from 8 s (4 atoms, 16×16×16 k-mesh, 4 steps) to 27 s (16 atoms, 200 k-points, 6 steps) on 16 vCPUs, summing to 92 s.", "r²SCAN single point with band energies (8 atoms, 768 k-points, bands at 193 k-points, spin-polarised): 55 s on 16 vCPUs (Intel Xeon).", "r²SCAN single point with density of states (8 atoms, 245 k-points, 1,960-point k-mesh for the density of states, spin-polarised): 19 s on 16 vCPUs (Intel Xeon).", "r²SCAN+SOC single point with density of states (8 atoms, 245 k-points, 1,960-point k-mesh for the density of states): 24 s on 16 vCPUs (AMD EPYC).", "Together these used 85 vCPU-minutes."]}}